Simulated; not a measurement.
{"formula": "Ag3In", "space_group": "Pm-3m", "property": "core-level shift in X-ray photoemission", "of": {"line": "Ag 3d", "reference": "silver, in space group 225"}, "method": {"name": "r²SCAN without spin–orbit coupling, with a core electron lifted to the Fermi level on one atom in a supercell of 32 atoms, and the valence electrons relaxed (ΔSCF). Our own script subtracts the reference crystal's result", "program": "VASP 6.6.1", "known_error": "In our tests on 43 lines of metals it missed the measured shifts by 0.3 eV on average, and Pd's and Pt's in intermetallics were about 0.6 too high."}, "notes": ["A positive shift is a higher binding energy than the reference's. The initial-state part is from the level's depth in the ground state, and the screening part is positive where the hole is screened less well than in the reference. Satellites, vibrations and surfaces are left out.", "The level's depth is from the crystal's own cell, and the screening part from two runs of the supercell with the same settings, with the hole and without. There the hole's atom is a species of its own, and the others may have softer PAW files.", "The reference was calculated at its measured structure.", "The remaining notes are on the crystal's structure and ground state.", "A real form can lie above another if it is made at high pressure or temperature. DFT can also misrank two forms, as r²SCAN puts rutile above anatase, and hcp Co above bcc."], "caution": "The crystal's structure or ground state is in some doubt; see the notes after the results.", "values": {"binding_energy_from_the_fermi_level_eV": 368.67, "binding_energy_shift_eV": 0.37, "initial_state_part_eV": 0.35, "screening_part_eV": 0.02, "counted_from": "the Fermi level", "reference_counted_from": "the Fermi level"}, "structure": {"cell": {"a": 4.186}, "sites": [["Ag", "3c", 0, 0.5, 0.5], ["In", "1a", 0, 0, 0]], "relaxed_in": "r²SCAN", "starting_structure": "a measured one from the Crystallography Open Database"}, "ground_state": {"method": "r²SCAN", "program": "our DFT code", "energy_above_hull_meV_per_atom": 13, "magnetic_order": "none"}, "notes_on_the_results": {"notes": ["The remaining notes are on the crystal's structure and ground state.", "The crystal lies 13 meV per atom above another structure of this formula, one built by analogy with a form of Au₃In, in space group Pmmn."]}, "run_times": {"this_property": ["VASP, r²SCAN ground state with its core levels, 2 runs: 19 s (1 atom, 23×23×23 k-mesh) and 41 s (4 atoms, 2,916 k-points) on 16 vCPUs (AMD EPYC).", "VASP, r²SCAN ΔSCF core-level binding energy from a ground state and a core-hole run, 2 runs: 3.0 min (27 atoms, 4×4×4 k-mesh) and 5.3 min (32 atoms, 54 k-points) on 16 vCPUs (AMD EPYC).", "Together these used 2.5 vCPU-hours.", "Its runs, timed or not, include those on its reference."]}}